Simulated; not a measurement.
{"material": "amorphous Ta₈₀Nb₁₁Ba₉ oxide", "family": "optical oxide films and glasses", "design": {"base": "Ta", "second": "Ba", "second_percent": 9, "third": "Nb", "third_percent": 11, "fourth": null, "fourth_percent": 0}, "nominal_atomic_percent": {"Ba": 2.67, "Nb": 3.27, "O": 70.28, "Ta": 23.77}, "method": "The learned potential PET-MAD-S 1.6 cooled 6 melts of about 100 atoms (starting temperature 4300 to 4500 K) at 96 to 99 K/ps, with its pressure corrected to DFT's, to 45% of their starting temperature, and then to 300 K in a few ps. r²SCAN+rVV10 then relaxed each glass's atoms and volume at 0 K. Springs kept the hot anions from pairing. So fast a quench leaves more disorder than a real glass has, and the composition may really crystallise or unmix. VASP then calculated the cells in r²SCAN+rVV10 at one k-point, without spin. A cell counts as relaxed if no force is over 0.15 eV/Å. A learned potential proposes how the ions follow a strain or a field, and directions in which it slides are pinned. That can leave one cell's modulus a fifth too high. The moduli are Voigt's averages, an upper bound. Neighbours are counted within 1.32 times the cation's usual distance to its three nearest anions, and their means are over the cations. The mean bond length averages each kind of bond's median. The formation energy is from the elements' crystals and molecules, whose runs had their own cutoff and k-meshes, with no correction. The electrons' responses are plain r²SCAN's. The spectrum is of independent electrons on a finer mesh, with the empty bands raised by HSE06's shift. Tauc's line is fitted where α is 30,000 to 200,000 per cm, and no gap is given where it ends well below the cells' lowest transitions. The index is at 633 nm, from ε∞ in a finite field, with that spectrum's dispersion.", "check_against_measurements": {"summary": "Against measurements on dense films and bulk glasses of oxides and oxynitrides, this method's mean error, and its root-mean-square error in a change, were: density 1% low and 5% (45 cases); Young's modulus 18% low and 21% (29 cases); index 1% high and 3% (34 cases); dielectric constant κ 3% low and 37% (76 cases); Tauc gap 13% low and 23% (31 cases, and 1 with no value). Over amorphous materials of all sorts, they were 1% high and 2% for 50 bond lengths, and 1% high and 13% for 53 coordination numbers. No formation energy or thermal conductivity was compared.", "properties": {"density": {"bar": "met", "least_change_taken_as_resolved": "12%"}, "Young's modulus": {"bar": "missed, with an error in a change of 21% (23% among films), against a bar of 11% and 64% for predicting no change", "least_change_taken_as_resolved": "26%"}, "refractive index": {"bar": "missed, with an error in a change of 4.1% among films, against a bar of 3.5% and 19% for predicting no change", "least_change_taken_as_resolved": "7%"}, "dielectric constant κ": {"bar": "missed, with an error in a change of 37% (45% among films), against a bar of 15% and 90% for predicting no change", "least_change_taken_as_resolved": "57%"}, "Tauc gap": {"bar": "missed, with an error in a change of 23%, against a bar of 9% and 39% for predicting no change", "least_change_taken_as_resolved": "26%"}, "mean bond length": {"bar": "missed, with an error in a change of 2.7% among films, against a bar of 2% and 22% for predicting no change", "least_change_taken_as_resolved": "4%"}, "mean coordination number": {"bar": "missed, with an error in a change of 13% (15% among films), against a bar of 10% and 69% for predicting no change", "least_change_taken_as_resolved": "17%"}}}, "density_g_per_cm3": {"mean": 7.094, "standard_error": 0.079, "cells": 6}, "youngs_modulus_gpa": {"mean": 87.371, "standard_error": 3.265, "cells": 6}, "refractive_index": {"mean": 2.098, "standard_error": 0.011, "cells": 4}, "static_dielectric_constant": {"mean": 21.357, "standard_error": 1.489, "cells": 4}, "tauc_gap_ev": {"mean": 4.443, "standard_error": 0.075, "cells": 4}, "mean_coordination": {"mean": 5.978, "standard_error": 0.073, "cells": 6}, "mean_bond_length_angstrom": {"mean": 2.079, "standard_error": 0.01, "cells": 6}, "formation_energy_ev_per_atom": {"mean": -3.051, "standard_error": 0.009, "cells": 6}, "reuss_lower_bound_on_youngs_modulus_gpa": 75.191, "neighbours": {"Ba": {"O": {"number": 8.375, "median_distance_angstrom": 2.827}}, "Nb": {"O": {"number": 5.7, "median_distance_angstrom": 1.975}}, "O": {"Ba": {"number": 0.318, "median_distance_angstrom": 2.827}, "Nb": {"number": 0.271, "median_distance_angstrom": 1.975}, "Ta": {"number": 1.938, "median_distance_angstrom": 1.97}}, "Ta": {"O": {"number": 5.746, "median_distance_angstrom": 1.97}}}, "spectrum": {"note": "Near and below the gap it includes the defect states that so fast a quench leaves.", "photon_energy_ev": [3.4, 3.9, 4.4, 4.9, 5.4, 5.9, 6.4, 6.9, 7.4], "epsilon_2": [0.0, 0.0, 0.005, 0.459, 1.813, 3.893, 5.361, 5.51, 5.21]}, "notes_on_the_results": {"remarks": ["HSE06's highest filled and lowest empty levels at Γ, which may be a defect's, lie 4.66, 4.61, 4.56, 4.23 eV apart in the cells. It puts the six levels on each side of the gap 1.06 eV further apart, on average, than r²SCAN does.", "Tauc's line is fitted to the cells' mean r²SCAN spectrum of independent electrons, raised by that much, where α is 30,000 to 200,000 cm⁻¹. α first reaches 10,000 cm⁻¹ at 4.65 eV and 100,000 cm⁻¹ at 5.15 eV.", "The cells' own indices are 2.097, 2.123, 2.069, 2.104, and those cells' mean density is 7.157 g/cm³."]}, "run_times": ["melt and quench on the learned potential PET-MAD-S 1.6 (with VASP's single points, to correct its pressure), 6 runs (97 to 104 atoms): 6,712 to 7,752 s each on 4 vCPUs (AMD EPYC).", "r²SCAN+rVV10 relaxation in VASP, 6 runs (97 to 104 atoms): 1,043 to 2,399 s each on 16 vCPUs (AMD EPYC, Intel Xeon).", "r²SCAN response to a field in VASP, 4 runs (97 to 104 atoms): 2,099 to 3,284 s each on 16 vCPUs (AMD EPYC).", "r²SCAN response to a field in VASP (again, by damped steps, as the Born charges had missed their sum rule) (97 atoms): 3,897 s on 16 vCPUs (AMD EPYC).", "r²SCAN+rVV10 force constants in VASP, 4 runs (97 to 104 atoms): 842 to 926 s each on 16 vCPUs (AMD EPYC, Intel Xeon).", "r²SCAN+rVV10 elastic constants in VASP, 6 runs (97 to 104 atoms): 1,165 to 2,050 s each on 16 vCPUs (AMD EPYC, Intel Xeon).", "HSE06 levels in VASP, 4 runs (97 to 104 atoms): 397 to 438 s each on 16 vCPUs (AMD EPYC).", "r²SCAN optical spectrum in VASP, 4 runs (97 to 104 atoms): 789 to 1,595 s each on 16 vCPUs (AMD EPYC, Intel Xeon)."]}